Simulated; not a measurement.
{"property": "adsorption energy", "adsorbate": "CH2F2", "adsorbate_name": "difluoromethane", "adsorbate_formula": "CH2F2", "surface": "bare Cu(111)", "series": ["Adsorption of the fluoromethanes on bare Cu(111), changing the number of F", "Adsorption of compounds of C on bare Cu(111), changing the ligands", "Adsorption of CH2F2 on the close-packed faces of bare metals, changing the metal", "Adsorption of CH2F2 on the metals, nitrides and oxides that meet in selective deposition, changing the surface"], "definition": "The energy of the slab with one adsorbate, less those of the relaxed clean slab and the free adsorbate, so that a negative one means binding. It has no zero-point, thermal or spin–orbit term.", "method": "Plane-wave PAW DFT, with a dipole correction and Gaussian smearing of 0.2 eV, extrapolated to none. r²SCAN+rVV10 relaxed the slabs at a cutoff of 570 eV with a shifted 2×2 mesh, and their energies are single points with a shifted 4×4 mesh. rev-vdW-DF2 and vdW-DF2 each relaxed the lowest structure and its references again, with no search of its own (so a looser form may be lower in it) and with the slab scaled to its own lattice, at 510 eV (570 for vdW-DF2). The free adsorbate is in a box, at Γ with 0.01 eV of smearing. The DFT code's cutoffs are the middle of a smooth edge, and its single points have its search for lower electronic states. The slab's runs have no spin.", "slab": "The slab was cut from the bulk crystal, with 4 atomic layers. The lowest 2 are held at the bulk's places. Its cell has 64 Cu, and one adsorbate on one side, which is 1.14 per nm².", "search": "The learned potential PET-MAD with D3 and another learned potential proposed poses from 208 starts and 48 further moves. DFT took a few steps in 10 trials, and went on to relax 4. The search was for the whole molecule, and didn't look for its reactions, whose products may lie much lower. Starts were put in contact, so a barrier may lie between the gas and a structure here.", "known_errors": "Against 16 measured energies of NH₃ and small organic molecules on Cu, Ag, Au and Pt, r²SCAN+rVV10 failed our check. It missed them by 0.22 eV on average (31% of their mean), always binding too strongly, and changes between like cases by 0.22 eV (42%). The other methods' errors in the energies were 11% in rev-vdW-DF2, 34% in vdW-DF2 and 55% in RPBE (4 cases). None of those adsorbates had F. Against the RPA on its own structures, on Cu, Ru, Mo and TiN, r²SCAN+rVV10 bound molecules more strongly by 0.42 eV on average (44%, in 38 cases), and atoms and radicals by 0.45 eV (12%, in 17). rev-vdW-DF2 did so by 21% and 13%. In 70 random cases, two searches that were at least as thorough as this one differed by over 0.05 eV in five (by up to 1.2 eV, or about 50%), and in a sixth only one of them found a minimum with the molecule whole. So a lower structure is missed in a few per cent or more. In 25 cases, 1.3 to 2 times the area moved the energy by 0.02 eV on average (1%), and 0.19 at most. On ten metallic faces two more held layers moved CO's and O's energies by 0.06 eV on average (2%), and by 0.13 at most.", "adsorption_energy_eV": {"r²SCAN+rVV10": -0.27, "rev-vdW-DF2": -0.17, "vdW-DF2": -0.19}, "agreement": "The 3 functionals agree on the sign. They span 0.10 eV, or 37% of r²SCAN+rVV10's value.", "in_r²SCAN+rVV10": {"geometry": {"about": "A bond here is a distance within 0.4 Å of the sum of two covalent radii, or 0.3 Å with H.", "binding": "No atom of it is within bonding distance of the surface, and it has no ordinary hydrogen bond.", "pair_that_comes_nearest_to_a_bond_ang": {"adsorbate F to surface Cu": 2.87}, "height_of_its_lowest_F_over_the_outermost_Cu_ang": 2.87, "its_most_changed_bonds_free_and_adsorbed_ang": {"C–F": [[1.359, 1.364], [1.36, 1.364]], "C–H": [[1.092, 1.095], [1.092, 1.091]]}, "largest_move_in_the_slab_but_for_H_ang": {"Cu": 0.02}, "shortest_distance_to_its_periodic_images_ang": 7.87}, "parts_of_the_energy_eV": {"straining_the_slab": 0.0, "straining_the_adsorbate": 0.0, "joining_the_two_in_those_shapes": -0.27}, "rVV10's_term_within_the_whole_eV": -0.17, "bader_charges_e": {"net_on_the_adsorbate's_atoms": -0.05}, "dipole_of_the_free_adsorbate_debye": 1.88, "work_function_clean_and_covered_eV": [4.93, 4.37], "d_band_centre_of_the_clean_site_from_the_fermi_level_eV": {"Cu": -2.61}, "vibrations": {"about": "Harmonic and unscaled. The slab is fixed. Modes against the surface are rough, and those under 100 cm⁻¹ aren't listed.", "free_per_cm": [3103, 3029, 1525, 1446, 1267, 1182, 1109, 1067, 528], "adsorbed_per_cm": [3100, 2997, 1504, 1434, 1259, 1169, 1090, 1031, 524, 122], "change_of_zero_point_energy_on_adsorption_eV": 0.01}, "other_relaxed_structures": [{"binding": "No atom of it is within bonding distance of the surface, and it has no ordinary hydrogen bond.", "energy_from_the_same_zero_eV": -0.23}], "structure": {"about": "In Å, from the slab's nearest atom, with z along the outward normal.", "cell_ang": [[10.07, 0.0, 0.0], [-5.035, 8.721, 0.0], [0.0, 0.0, 23.0]], "adsorbate": ["C -1.17 0.67 3.24", "H -0.36 0.20 2.68", "H -1.05 0.61 4.33", "F -2.34 0.08 2.89", "F -1.23 1.99 2.89"], "nearest_atoms_of_the_slab": ["Cu 0.00 0.00 0.00", "Cu -2.53 0.00 0.02", "Cu -1.26 2.19 0.02", "Cu -1.26 -2.18 0.01", "Cu 1.25 2.18 0.01", "Cu -3.79 2.19 0.01", "Cu 1.25 -2.18 0.02", "Cu 2.51 0.00 0.02", "Cu -0.01 4.37 0.02", "Cu -3.79 -2.18 0.02"]}}, "as_the_other_functionals_relaxed_it": {"rev-vdW-DF2": {"lattice_longer_by_percent": 1.3, "distance_from_its_H_to_Cu_ang": 2.8}, "vdW-DF2": {"lattice_longer_by_percent": 5.4, "distance_from_its_F_to_Cu_ang": 3.25}}, "orbital_levels_from_the_vacuum_eV": {"about": "An empty level within 1.2 eV of the vacuum is left out.", "r²SCAN+rVV10": {"free_adsorbate": {"highest_filled": -8.54}}}, "runs_below": "They are those on the slab with its adsorbate, and any that ran out of memory. The references' had like inputs, and are left out with their warnings. The first steps were stopped after six on purpose, which the DFT code can call a failure.", "run_times": ["relaxations with a learned potential, and not DFT (69 atoms): 23 s on one shared H100.", "search for poses with the learned potential PET-MAD-S 1.6.0 and D3 (69 atoms): 929 s on 16 vCPUs (AMD EPYC).", "r²SCAN+rVV10 first steps from several poses in the DFT code, 3 runs (69 atoms): 376 to 707 s each on 8 vCPUs (AMD EPYC).", "r²SCAN+rVV10 relaxation, 3 runs (69 atoms): 181 to 353 s each on 8 vCPUs (AMD EPYC).", "r²SCAN+rVV10 forces at displaced structures, for vibrations, in the DFT code (69 atoms): 1,793 s on 8 vCPUs (AMD EPYC).", "r²SCAN+rVV10 single point, 2 runs (69 atoms): 514 to 517 s each on 8 vCPUs (AMD EPYC).", "rev-vdW-DF2 relaxation (69 atoms): 284 s on 8 vCPUs (AMD EPYC).", "rev-vdW-DF2 single point (69 atoms): 144 s on 8 vCPUs (AMD EPYC).", "vdW-DF2 relaxation (69 atoms): 230 s on 8 vCPUs (AMD EPYC).", "vdW-DF2 single point (69 atoms): 118 s on 16 vCPUs (Intel Xeon)."]}